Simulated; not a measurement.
{"formula": "Na4Pu3SbS8", "space_group": "R-3m", "property": "band gap", "method": {"name": "HSE06, without phonons or spin–orbit coupling", "program": "dft", "known_error": "We have no test on such magnets, and in our tests on four magnetic dioxides of actinides HSE06 missed the measured gap by 0.3 eV on average."}, "notes": ["Whether the gap is direct is left open, since the calculated cell is nearly 4 copies of a smaller one, whose bands it folds together.", "Spin–orbit coupling, which is left out, splits a partly filled f shell, and may change this gap markedly.", "The remaining notes are on the crystal's structure and ground state.", "A partly filled 5f shell has several states in r²SCAN, and a calculation can end in one that is up to 0.1 eV per atom above the lowest, with another gap and another ranking of the magnetic orders.", "r²SCAN puts the filled 5f levels of plutonium too high and the empty ones too low, so the real gap may be much wider than r²SCAN's.", "r²SCAN can choose the wrong magnetic order, or give one to a crystal that really has none."], "caution": "The crystal's structure or ground state is in some doubt; see the notes after the results.", "values": {"band_gap_eV": 2.28, "gap_type": null, "least_direct_gap_eV": null, "band_gap_with_spin_orbit_eV": null}, "structure": {"cell": {"a": 8.137, "c": 19.764}, "sites": [["Na", "3a", 0, 0, 0], ["Na", "9e", 0.5, 0, 0], ["Pu", "9d", 0.5, 0, 0.5], ["Sb", "3b", 0, 0, 0.5], ["S", "6c", 0, 0, 0.244], ["S", "18h", 0.1652, 0.8348, 0.5767]], "relaxed_in": "r²SCAN", "starting_structure": "a calculated one from the Alexandria database"}, "ground_state": {"method": "r²SCAN", "program": "dft", "energy_above_hull_meV_per_atom": 7, "band_gap_eV": 0.86, "band_gap_with_spin_orbit_eV": 0.71, "magnetic_order": "ferromagnetic", "kind_of_order_is_decided_in_this_method": false}, "notes_on_the_results": {"notes": ["HSE06 with spin–orbit coupling isn't set up here for magnets. The change that the coupling makes in r²SCAN would leave a gap of 2.13 eV, but what it does to this partly filled shell there needn't hold in HSE06.", "The remaining notes are on the crystal's structure and ground state.", "The ground state's moments on plutonium are the spins alone, without the orbital moments that spin–orbit coupling brings. The real moments on plutonium, and their order, may be quite different, or they may vanish.", "The magnetic order is undecided, since the lowest states are too close to rank with confidence."]}, "run_times": {"this_property": ["HSE06 single point with band energies, 2 runs (16 atoms, 3×3×3 k-mesh, bands at 6 k-points, spin-polarised): 4.0 to 5.5 min each on 16 vCPUs (Intel Xeon).", "PBEsol+U single point, 2 runs (16 atoms, 9 k-points, spin-polarised): 16 to 18 s each on 4 vCPUs (Intel Xeon).", "PBEsol+U search for the lowest filling of the orbitals (16 atoms, 9 k-points, spin-polarised, light settings): 95 s on 4 vCPUs (Intel Xeon).", "Together these used 2.7 vCPU-hours."]}}